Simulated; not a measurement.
{"formula": "NiC4O4·4H2O", "space_group": "C2/c", "property": "band gap", "method": {"name": "HSE06, without phonons or spin–orbit coupling", "program": "dft", "known_error": "In our tests on 44 magnetic insulators of 3d metals, HSE06 missed the measured gap, mostly an edge of absorption, by 0.7 eV on average, and was usually too wide."}, "notes": ["Excitations within a partly filled d shell can absorb light far below this gap.", "Coordinates of k are in the reciprocal axes of the conventional cell.", "The remaining notes are on the crystal's structure and ground state.", "r²SCAN+U+rVV10 can choose the wrong magnetic order, or give one to a crystal that really has none."], "caution": "The crystal's structure or ground state is in some doubt; see the notes after the results.", "structure": {"cell": {"a": 8.693, "b": 13.301, "c": 6.556, "beta": 98.76}, "sites": [["Ni", "4c", 0.25, 0.25, 0], ["H", "8f", 0.0992, 0.2491, 0.616], ["H", "8f", 0.138, 0.1273, 0.2426], ["H", "8f", 0.1477, 0.0664, 0.0445], ["H", "8f", 0.2054, 0.1525, 0.6265], ["C", "8f", 0.0259, 0.4242, 0.9954], ["C", "8f", 0.1169, 0.4824, 0.5043], ["O", "8f", 0.0513, 0.3318, 0.9892], ["O", "8f", 0.1182, 0.133, 0.0932], ["O", "8f", 0.1888, 0.2156, 0.6962], ["O", "8f", 0.2572, 0.4598, 0.508]], "relaxed_in": "r²SCAN+U+rVV10 (U = 2.4 eV on Ni)", "starting_structure": "a measured one from the Crystallography Open Database"}, "values": {"band_gap_eV": 3.48, "gap_type": "direct", "valence_top_at": "zone-boundary point k = (0, 1, 0)", "conduction_bottom_at": "zone-boundary point k = (0, 1, 0)", "least_direct_gap_eV": 3.48, "sizes_of_the_largest_moments_within_atomic_spheres_μB": {"Ni": 1.75}}, "ground_state": {"method": "r²SCAN+U+rVV10", "program": "dft", "energy_above_hull_meV_per_atom": 147, "band_gap_eV": 2.76, "magnetic_order": "antiferromagnetic", "kind_of_order_is_decided_in_this_method": false}, "notes_on_the_results": {"notes": ["The remaining notes are on the crystal's structure and ground state.", "The magnetic order is undecided, since the lowest states are too close to rank with confidence."]}, "run_times": {"this_property": ["HSE06 single point with band energies (42 atoms, 24 k-points, bands at 3 k-points, spin-polarised): 77 s on 16 vCPUs (AMD EPYC)."]}}